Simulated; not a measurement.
{"formula": "Ba4PaRu3O12", "space_group": "Cm", "property": "refractive index and optical absorption", "method": {"name": "r²SCAN by independent particles, moved to HSE06's gap, without excitons, local fields, phonons or spin–orbit coupling", "program": "dft", "known_error": "We have no test on magnets, and in our tests on 54 other crystals with direct gaps over 1.2 eV, it missed the refractive index measured below the gap by 3% on average."}, "notes": ["Spin–orbit coupling, which is left out, may change the gap and this spectrum.", "The onsets share the error of HSE06's gap. In our one test on a magnet of a 4d or 5d metal HSE06's gap was about 2 eV wider than the measured one, and in 44 magnetic insulators of 3d metals it missed by 0.7 eV on average.", "The remaining notes are on the crystal's structure and ground state.", "The crystal's structure is within 0.1 Å of space group C2/m.", "Few compounds of Pa have been made, so a missing competing phase is likelier than usual.", "The magnetic orders were compared without spin–orbit coupling, which is strong on Ru, and can change which is lowest.", "r²SCAN can choose the wrong magnetic order, or give one to a crystal that really has none."], "caution": "Some of these results are doubtful; see the notes after them.", "values": {"refractive_index_at_long_wavelengths": 2.61, "electronic_permittivity": 6.84, "refractive_index_at_589_nm": 2.37, "refractive_index_at_589_nm_by_polarisation": {"perpendicular to the ab plane": 2.53, "along b": 2.19, "along a": 2.58}, "birefringence_at_long_wavelengths": 0.797, "birefringence_at_589_nm": 0.392, "abbe_number": null, "onset_of_direct_absorption_at_1_per_μm_eV": 1.71, "onset_above_band_gap_eV": 0.05, "onset_of_direct_absorption_at_10_per_μm_eV": 1.78, "direct_absorption_at_589_nm_per_μm": 22, "efficiency_of_an_ideal_solar_cell_0.5_μm_thick_by_direct_absorption_percent": 28.0}, "structure": {"cell": {"a": 10.139, "b": 5.908, "c": 10.448, "beta": 110.07}, "sites": [["Ba", "2a", 0, 0, 0], ["Ba", "2a", 0.1463, 0, 0.441], ["Ba", "2a", 0.4092, 0, 0.2364], ["Ba", "2a", 0.557, 0, 0.6808], ["Pa", "2a", 0.2785, 0, 0.8405], ["Ru", "2a", 0.6999, 0, 0.0847], ["Ru", "2a", 0.7778, 0, 0.3392], ["Ru", "2a", 0.8575, 0, 0.5966], ["O", "2a", 0.0559, 0, 0.7228], ["O", "2a", 0.5024, 0, 0.9586], ["O", "2a", 0.6612, 0, 0.4638], ["O", "2a", 0.8966, 0, 0.2163], ["O", "4b", 0.1592, 0.2656, 0.2114], ["O", "4b", 0.247, 0.2546, 0.9735], ["O", "4b", 0.3104, 0.2554, 0.708], ["O", "4b", 0.3973, 0.2706, 0.4692]], "relaxed_in": "r²SCAN", "starting_structure": "a guess, made by putting other elements into another crystal's structure, and relaxing or resizing it with learned potentials"}, "ground_state": {"method": "r²SCAN", "program": "dft", "energy_above_hull_meV_per_atom": 0, "magnetic_order": "antiferromagnetic"}, "notes_on_the_results": {"notes": ["Every transition is moved up by 1.35 eV, which makes the least direct gap 1.68 eV, as in HSE06. The band gap in HSE06 is 1.66 eV, and without phonons nothing is absorbed between the two.", "The transition across r²SCAN's least direct gap is forbidden or nearly so: its Kane energy 2|p|²/m is under 0.01 eV. No transition at that point up to 3.0 eV higher has a mean Kane energy of 1 eV. But absorption is strong just above that gap, so the transition across the least direct gap doesn't describe the edge.", "The polarisations' onsets lie close together: their spread, from where one reaches 1 per μm to where all do, is 0.07 eV.", "Up to 9 eV, the mean ε₂, smoothed by 0.1 eV, has peaks of 7.3 at 1.9 eV, 9.2 at 2.9 eV, 2.9 at 4.8 eV and 7.3 at 7.0 eV.", "Light of 589 nm lies above the direct gap, so the index there is the real part of a complex one, which we haven't tested and which can change fast with the wavelength. The mean index doesn't rise from 656 nm to 486, where it is 2.90 and 2.39, so it has no Abbe number.", "Sunlight (AM1.5G) offers 23.7 mA/cm² above the band gap of 1.66 eV, of which a film 500 nm thick on a mirror, with no reflection at its front, absorbs 22.3. With only the radiative loss of a perfect absorber with that gap, a film's efficiency would be 28.0%. That is as uncertain as the absorption near the edge.", "The shift exceeds the gap that it corrects, so the strength of the absorption near the edge is uncertain. Where that absorption is strong, the index is uncertain too, even at long wavelengths. In a magnet one shift for all transitions is crude, and those within an ion's own shell, which colour many such crystals, are missing. With Pa, spin–orbit coupling could lower the edge by anything from almost nothing to about 1.2 eV, and no value from this spectrum is corrected for that. If p, d or f levels of Pa form a band edge, spin–orbit coupling mixes them, which can brighten a weak or forbidden transition, though not one that parity forbids. r²SCAN misplaces the f levels of Pa, so the transitions from or to them are unreliable.", "HSE06 can hold up moments and open a false gap in a compound of a 4d or 5d metal that is really a metal, as many ruthenates and molybdates are.", "The remaining notes are on the crystal's structure and ground state.", "The crystal's relaxation began in space group R-3m with 20 atoms in the primitive cell, and didn't keep that symmetry.", "The ground state's band edges weren't searched for again with spin–orbit coupling, so its gap with that may be too wide.", "Without a U, the gap in r²SCAN of a compound with moments on an open d shell can be several times too narrow."]}, "run_times": {"this_property": ["HSE06 single point with band energies (40 atoms, 12 k-points, bands at 5 k-points, spin-polarised): 18 min on 32 vCPUs (Intel Xeon).", "r²SCAN single point with independent-particle optics, 2 runs (40 atoms, 80 k-points, spin-polarised): 6.5 min (1 k-point for the optics, 140 empty bands) and 2.4 h (218 empty bands, k·p interpolation between the k-points) on 16 vCPUs (Intel Xeon).", "Together these used 51 vCPU-hours."]}}